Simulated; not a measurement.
{"formula": "Ag2AlBr5", "space_group": "C2/c", "property": "a calculation that gave no result", "of": {"calculation": "band gap's change with temperature"}, "method": {"name": "the non-adiabatic theory of Allen, Heine and Cardona, with r²SCAN's electrons and harmonic phonons from displaced atoms in a supercell", "program": "VASP 6.6.1, and our DFT code for the ground state and the response to a field"}, "notes": ["The remaining notes are on the crystal's structure and ground state.", "r²SCAN+rVV10 puts Cu's and Ag's filled d levels too high, so such a compound's gap is typically 1 to 2 eV too narrow, and can close."], "structure": {"cell": {"a": 10.516, "b": 10.509, "c": 9.978, "beta": 119.61}, "sites": [["Ag", "4a", 0, 0, 0], ["Ag", "4c", 0.25, 0.25, 0], ["Al", "4e", 0, 0.4018, 0.25], ["Br", "4e", 0, 0.888, 0.25], ["Br", "8f", 0.0217, 0.2803, 0.4511], ["Br", "8f", 0.1972, 0.4622, 0.8179]], "relaxed_in": "r²SCAN+rVV10", "starting_structure": "a calculated one from the Alexandria database"}, "ground_state": {"method": "r²SCAN+rVV10", "program": "our DFT code", "energy_above_hull_meV_per_atom": 59, "magnetic_order": "none"}, "notes_on_the_results": {"notes": ["In r²SCAN it has an imaginary phonon, of 2i meV, away from Γ, so there are no harmonic vibrations to average over. So soft a mode depends on the functional and the meshes, and needn't mean that the crystal distorts. That phonon's wave vector is (0, 1, 0), in the reciprocal axes of the cell that is given.", "The vibrations are calculated without rVV10, in the cell that was relaxed with it, so this may come from the calculation and not from the crystal."]}, "run_times": {"this_calculation": ["Our DFT code, r²SCAN single point (16 atoms, 32 k-points): 28 s on 4 vCPUs (Intel Xeon).", "Our DFT code, r²SCAN DFPT permittivity and Born charges with their ground state (16 atoms, 32 k-points, further k-points of its own for the field's response): 32 s on 16 vCPUs (AMD EPYC).", "The learned potential PET-OMAD, relaxation, and quasi-harmonic phonons in supercells (16-atom unit cell): 89 s on 16 vCPUs (AMD EPYC).", "The learned potential PET-MAD, relaxation, and quasi-harmonic phonons in supercells (16-atom unit cell): 2.1 min on 16 vCPUs (AMD EPYC)."]}}